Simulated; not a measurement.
{"formula": "NiTe2", "space_group": "P-3m1", "property": "sound speeds, the Debye temperature, and rough estimates of the thermal conductivity", "method": {"name": "Christoffel's equation for sound, starting from the crystal as relaxed in r²SCAN+rVV10", "program": "dft", "run_in": "r²SCAN+rVV10", "by_quantity": ["Debye temperature, longitudinal speed of sound, transverse speed of sound: r²SCAN+rVV10, from the elastic constants"], "in_general": "The elastic constants, from strained cells in the ground state's own method, give the speeds and the Debye temperature. Cahill's model gives the conductivity of a glass, and Slack's formula a rough one for the crystal, with no scattering calculated and the anharmonicity guessed from Poisson's ratio. In our test on 51 measured crystals, with r²SCAN's elastic constants, Slack's was typically off by a factor of 2.6, either way. The ground state's own program gives the stresses. Our own scripts fit the elastic constants to them, and apply the published formulas."}, "structure": {"cell": {"a": 3.85, "c": 5.288}, "sites": [["Ni", "1a", 0, 0, 0], ["Te", "2d", "1/3", "2/3", 0.2459]], "relaxed_in": "r²SCAN+rVV10", "starting_structure": "a measured one from the Crystallography Open Database"}, "values": {"longitudinal_sound_speed_of_a_polycrystal_in_km/s": 3.44, "shear_sound_speed_of_a_polycrystal_in_km/s": 1.87, "Debye_mean_of_the_sound_speeds_in_km/s": 1.98, "highest_sound_speed_in_any_direction_in_km/s": 4.32, "lowest_sound_speed_in_any_direction_in_km/s": 1.36, "acoustic_impedance_of_a_polycrystal_in_MRayl": 26.4, "Debye_temperature_from_the_elastic_constants_in_K": 208, "least_lattice_thermal_conductivity_at_300_K_by_Cahill's_model_in_W/(m_K)": 0.48, "lattice_thermal_conductivity_at_300_K_by_Slack's_formula_in_W/(m_K)": null}, "notes_on_the_results": {"notes": ["Sound, from the elastic constants by the DFT code's r²SCAN+rVV10: in a polycrystal 3.44 km/s lengthwise and 1.87 in shear, from a bulk modulus of 54.9 GPa, a shear modulus of 26.9 GPa and a density of 7.68 g/cm³. Its acoustic impedance is 26.4 MRayl.", "The three waves' speeds in km/s are 4.29, 2.54 and 1.36 along a; 2.69, 1.46 and 1.46 along c. Over all directions they range from 1.36 to 4.32.", "Debye temperature: 208 K, from a mean speed of 1.98 km/s, which is over the single crystal's directions and weights the slowest waves most.", "Cahill's model gives 0.48 W/(m K) at 300 K for the conductivity that its lattice would have as a glass, which is roughly the least that it could have.", "In r²SCAN+rVV10 it is a metal, whose electrons carry and scatter heat, so Slack's estimate is left out."]}, "run_times": {"this_calculation": ["r²SCAN+rVV10 relaxation in a fixed cell for the elastic constants, 2 runs (3 atoms, 5,054 k-points, 5 steps): 79 to 82 s each on 16 vCPUs (AMD EPYC).", "r²SCAN+rVV10 relaxation in a fixed cell for the elastic constants, 2 runs (3 atoms, 5,054 k-points, 5 steps): 32 to 33 s each on one H100 GPU.", "Together these used 43 vCPU-minutes and 65 s of an H100."]}}